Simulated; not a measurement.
{"formula": "ZnP2", "space_group": "P2_1/c", "property": "barrier to an ion's migration", "of": {"ion": "Zn", "charge": 2, "mechanism": "vacancy", "path": "the easiest that leads in all three directions"}, "method": {"name": "r²SCAN in a supercell, on paths from nudged elastic bands in the learned potential PET-MAD", "program": "The DFT code, with UPET 0.3.1 and ASE 3.30 for the paths", "known_error": "For doubly charged ions in crystals without moments we have compared only four barriers with measurements, which plain r²SCAN missed by 0.1 to 0.3 eV, three of them too low."}, "notes": ["The barrier is the least energy, above the lowest form of one isolated vacancy, at which the hops that were found join into one network in three directions. The energy to make the vacancy, its binding to other defects, and zero-point motion are left out.", "The supercell has 48 atoms and repeats every 10.3 Å, with the crystal's lattice held. The vacancy is made by removing Zn²⁺, against a uniform background charge, so no polaron goes with it.", "The potential's own figures and the size corrections come from structures that the learned potential PET-MAD relaxed and DFT didn't. The potential was trained on r²SCAN, and has no notion of charge.", "Each energy has its own size correction, for the strain between the defect and its periodic copies, which the potential finds in a cell of 288 atoms. By a sum over point charges, the charge's interaction with its copies makes the barrier too high by about 1.3 eV divided by the static permittivity, which wasn't calculated.", "The limiting hop is that of DFT's path, and needn't be the one that sets the potential's own barrier.", "An element's sites are numbered in the order in which the structure lists them.", "The search follows a limited number of forms and hops, and can miss a lower path.", "Fixed settings of the search for hops, unless a run says otherwise: BFGS relaxes the defect's forms to 0.015 eV/Å or for 150 steps, whichever comes first. Each hop is first relaxed halfway along, in up to 5 of the roomiest ways past the atoms in between. Only hops that may bear on a barrier, and a few more, get a band, by one of those ways. Another way gets one only if its middle lies below that band's top, so a lower way can be missed. A band starts with 5 to 9 images between its ends, and has springs of 1 eV/Å² and the improved tangent. FIRE moves it to 0.3 eV/Å or for 25 steps, and then, with its top image climbing and looser limits for the others, to 0.04 eV/Å or for 80 steps. A band that passes a resting place is split there. A top image that hasn't settled is then moved on its own, by BFGS. A hop is given up if its ends relax to other places, if over 0.12 eV/Å is left on its top image, or if an atom jumps over 2.2 Å between images. In a larger cell BFGS relaxes each form and saddle to 0.01 eV/Å or for 110 steps, with a saddle kept from moving along its band. Any band still running 120 minutes into the search is stopped, and so is any relaxation at 180 minutes.", "Fixed settings of DFT's correction of a hop: it takes up to 10 quasi-Newton steps, which start from the potential's force constants and move no atom over 0.2 Å. They end once the next is predicted to change the energy by under 0.02 eV, or 0.06 after the last that is allowed, and that change is added. A saddle whose first forces reach 0.15 eV/Å (rms) is also tested by a step off it, if any step is left."], "caution": "Some of these results are doubtful; see the notes after them.", "values": {"barrier_in_all_three_directions_eV": 2.22, "hops_calculated_in_DFT": [{"between": "Zn1 and Zn2", "length_Å": 4.13, "saddle_above_the_lowest_form_eV": 2.05}, {"between": "Zn1 and Zn2", "length_Å": 4.12, "direction": "along ⟨111⟩", "saddle_above_the_lowest_form_eV": 2.2}, {"between": "Zn1 and Zn1", "length_Å": 4.3, "saddle_above_the_lowest_form_eV": 2.22}, {"between": "Zn1 and Zn2", "length_Å": 4.23, "saddle_above_the_lowest_form_eV": 2.28}, {"between": "Zn1 and Zn1", "length_Å": 4.32, "saddle_above_the_lowest_form_eV": 2.35}, {"between": "Zn1 and Zn1", "length_Å": 4.37, "saddle_above_the_lowest_form_eV": 2.39}], "neighbours_of_the_moving_ion": {"at_the_limiting_saddle": "4 P at 2.26 to 2.48 Å", "nearest_other_atom_there": "P at 3.20 Å", "nearest_P_there_had_they_not_moved": "2.11 to 2.31 Å", "nearest_P_when_it_is_on_its_lattice_site": "4 at 2.33 to 2.38 Å"}, "size_correction_in_the_barrier_eV": -0.11, "by_the_learned_potential_alone": {"barrier_in_all_three_directions_eV": 2.48, "energies_along_the_limiting_hop_without_size_correction_eV": [0.0, 0.41, 1.36, 2.31, 2.77, 2.31, 1.35, 0.4, 0.01], "limiting_hop_bows_by_Å": 0.2}}, "structure": {"cell": {"a": 8.811, "b": 7.264, "c": 7.533, "beta": 102.34}, "sites": [["Zn", "4e", 0.082, 0.2471, 0.3945], ["Zn", "4e", 0.3923, 0.5962, 0.2243], ["P", "4e", 0.0766, 0.744, 0.8948], ["P", "4e", 0.2351, 0.5191, 0.44], ["P", "4e", 0.242, 0.5157, 0.9282], ["P", "4e", 0.3756, 0.573, 0.7165]], "relaxed_in": "r²SCAN", "starting_structure": "a calculated one from the Materials Project"}, "ground_state": {"method": "r²SCAN", "program": "dft", "energy_above_hull_meV_per_atom": 0, "magnetic_order": "none"}, "notes_on_the_results": {"notes": ["As the potential relaxes it, without DFT, the vacancy is lowest at Zn1. It is 0.16 eV higher at Zn2.", "The path also needs 2 other kinds of hop, with lower saddles, which this calculation left to the potential.", "On the potential's vacancy and saddle, r²SCAN found forces of 0.12 eV/Å (rms). Relaxing them in r²SCAN moved atoms by up to 0.07 Å. That took 1 step for the vacancy and 1 step for the saddle.", "Of 17 candidate hops, the potential has a finished band for 13. With no correction for the cell's size, it has the limiting hop's top at 2.77 eV. The lowest hops that this calculation left to the potential are one from Zn2 to Zn2, of 4.08 Å, with its top at 1.48 eV; one from Zn1 to Zn1, of 3.77 Å along c, at 1.61 eV; one from Zn2 to Zn2, of 4.44 Å along ⟨1 1 −2⟩, at 2.42 eV. Those with no finished band include one from Zn1 to Zn2, of 5.74 Å, whose roughly relaxed middle lies at 4.10 eV.", "The easiest path, which crosses the crystal along b, takes 1.53 eV, by a calculation that rests partly on structures which only the potential relaxed.", "In the supercell the potential has 1.48 eV for the saddle that limits its own easiest path, and on the same structures, with no atom moved, a second potential, PET-OMat, has 1.44 eV.", "The remaining notes are on the crystal's structure and ground state.", "At its size, the gap in r²SCAN is typically 20 to 40% too narrow, by our tests, and can be under half the real one."]}, "run_times": {"this_property": ["The learned potential PET-MAD, relaxations and nudged elastic bands for a vacancy's hops, then single points of the smaller cell in PET-OMat (47 atoms, at least 13 paths, minima and saddles relaxed again with 287 atoms): 3.4 min on 16 vCPUs (AMD EPYC).", "The learned potential PET-MAD, finite-difference Hessian to precondition DFT's steps, 7 runs (47 atoms): 27 to 43 s each on 4 vCPUs (AMD EPYC), summing to 4.3 min.", "r²SCAN single point, 15 runs (47 atoms, 9 k-points, charged cell): 10 to 15 s each on 16 vCPUs (AMD EPYC), summing to 3.0 min.", "Together these used 2.0 vCPU-hours."]}}